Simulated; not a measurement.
{"formula": "Pu(IO3)4", "space_group": "P4_2/n", "property": "surface energy and band edges", "of": {"face": "(1 0 0)", "termination": "half a plane of O, with I at 1.32 Å, O at 2.16 Å, O at 2.49 Å, O at 2.82 Å, half a plane of O at 3.20 Å and O at 3.29 Å beneath it as cut"}, "method": {"name": "r²SCAN+rVV10 on a slab", "program": "dft"}, "notes": ["The cut isn't flat, but goes round some atoms.", "The cut breaks no bond between nearest neighbours.", "The slab is bare and stoichiometric. A learned potential (PET-OMat) chose its cut and starting positions, from which r²SCAN+rVV10 relaxed it, with its middle held.", "The values leave out spin–orbit coupling.", "The remaining notes are on the crystal's structure and ground state.", "A partly filled 5f shell has several states in r²SCAN, and a calculation can end in one that is up to 0.1 eV per atom above the lowest, with another gap and another ranking of the magnetic orders.", "r²SCAN puts the filled 5f levels of plutonium too high and the empty ones too low, so the real gap may be much wider than r²SCAN's, as it was by 1.5 to 2 eV in our tests of three dioxides.", "r²SCAN+rVV10 can choose the wrong magnetic order, or give one to a crystal that really has none."], "caution": "Some of these results are doubtful; see the notes after them.", "structure": {"origin_choice": 2, "cell": {"a": 9.728, "c": 5.311}, "sites": [["Pu", "2a", 0.25, 0.25, 0.25], ["I", "8g", 0.0285, 0.7494, 0.2206], ["O", "8g", 0.0581, 0.3353, 0.0415], ["O", "8g", 0.0918, 0.3266, 0.5503], ["O", "8g", 0.1256, 0.8355, 0.7536]], "relaxed_in": "r²SCAN+rVV10", "starting_structure": "a measured one from the Crystallography Open Database", "slab": {"atoms": 102, "thickness_A": 29.2, "surface_cell": {"a": 5.31, "b": 9.73, "gamma": 90.0}}}, "values": {"surface_energy_J_per_m2": null, "ionisation_energy_eV": null, "electron_affinity_eV": null}, "ground_state": {"method": "r²SCAN+rVV10", "program": "dft", "energy_above_hull_meV_per_atom": 0, "magnetic_order": "ferromagnetic", "kind_of_order_is_decided_in_this_method": false}, "notes_on_the_results": {"notes": ["More than 3.5 Å below the face, neighbouring atoms move 0.5 Å against each other as the slab relaxes, so it may no longer be a piece of this crystal. So its figures are unreliable, and none is given as a value.", "The remaining notes are on the crystal's structure and ground state.", "The ground state's moments on plutonium are the spins alone, without the orbital moments that spin–orbit coupling brings. The real moments on plutonium, and their order, may be quite different, or they may vanish.", "The magnetic order is undecided, since the lowest states are too close to rank with confidence."], "on_the_method": {"known_error": "None applies, since it gives no value."}}, "run_times": {"this_property": ["The learned potential PET-OMat, first guess at the structure, which DFT may not use (34 atoms): 17 s on 4 vCPUs (AMD EPYC).", "The learned potential PET-OMat, screening and relaxations of candidate slabs, 5 runs: from 10 s (at most 96 atoms) to 20 min (at most 200 atoms, 10 faces) on 16 vCPUs, summing to 33 min.", "r²SCAN+rVV10 relaxation in a fixed cell, 5 runs (spin-polarised, cell with vacuum): from 20 min (68 atoms, 8 k-points, 7 steps) to 78 min (102 atoms, 8 k-points, 9 steps) on 16 vCPUs, summing to 3.8 h.", "r²SCAN+rVV10 relaxation in a fixed cell (170 atoms, 4 k-points, spin-polarised, cell with vacuum, 11 steps): 2.9 h on 32 vCPUs (Intel Xeon).", "r²SCAN+rVV10 single point, 7 runs (spin-polarised): from 42 s (34 atoms, 36 k-points) to 31 min (102 atoms, 4 k-points, cell with vacuum) on 16 vCPUs, summing to 74 min.", "r²SCAN+rVV10 single point, 3 runs (spin-polarised, cell with vacuum): from 15 min (68 atoms, 12 k-points) to 41 min (102 atoms, 8 k-points) on 32 vCPUs (Intel Xeon), summing to 92 min.", "r²SCAN+rVV10 single point with band energies, 2 runs (spin-polarised, cell with vacuum): 28 min (102 atoms, 8 k-points, bands at 18 k-points) and 71 min (170 atoms, 4 k-points, bands at 14 k-points) on 32 vCPUs.", "r²SCAN+rVV10 single point with band energies, 2 runs (spin-polarised): 37 s (34 atoms, 16 k-points, bands at 1 k-point) and 47 min (102 atoms, 12 k-points, bands at 22 k-points, cell with vacuum) on 16 vCPUs.", "HSE06 single point, 2 runs (spin-polarised): 5.3 min (34 atoms, 16 k-points) and 7.1 h (68 atoms, 3 k-points, cell with vacuum) on 16 vCPUs.", "HSE06 single point (34 atoms, 16 k-points, spin-polarised): 3.8 min on 32 vCPUs (AMD EPYC).", "PBEsol+U single point, 2 runs (34 atoms, 8 k-points, spin-polarised): 24 to 56 s each on 4 vCPUs (AMD EPYC).", "PBEsol+U search for the lowest filling of the orbitals (34 atoms, 8 k-points, spin-polarised, light settings): 3.7 min on 4 vCPUs (AMD EPYC).", "Together these used 413 vCPU-hours.", "These runs were for 3 cuts of its faces together."]}}